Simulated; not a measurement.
{"formula": "Ba2InTaO6", "space_group": "Fm-3m", "property": "point defect", "of": {"defect": "O vacancy"}, "method": {"name": "DD-RSH-CAM supercell at one k-point, with the atoms held where r²SCAN left them after a search in PBEsol, and corrected for its size", "program": "VASP 6.6.1, with our DFT code for the band gap and the permittivities, and pydefect 0.10.1 for the correction", "known_error": "Seven anion vacancies' levels were 0.2 eV from measured ones on average."}, "notes": ["Each charge's spin was chosen at a k-point that splits degenerate levels, and in PBEsol unless another came close there, so a higher one may be the true one.", "The remaining notes are on the crystal's structure and ground state.", "In a wide-gap oxide of Ti, V, Nb, Ta, Mo or W, the gap in r²SCAN is typically 0 to 15% below the measured edge of absorption, by our tests."], "caution": "Some of these results are doubtful; see the notes after them.", "structure": {"cell": {"a": 8.305}, "sites": [["Ba", "8c", 0.25, 0.25, 0.25], ["In", "4a", 0, 0, 0], ["Ta", "4b", 0.5, 0.5, 0.5], ["O", "24e", 0.2604, 0, 0]], "relaxed_in": "r²SCAN", "starting_structure": "a calculated one from the Materials Project"}, "values": {"host_band_gap_eV": 7.15, "stable_charges": [2, 1, 0, -1, -2], "further_charges_may_be_stable": true, "transition_levels": [{"charges": "+2/+1", "above_valence_band_eV": 3.76, "below_conduction_band_eV": 3.39}, {"charges": "+1/0", "above_valence_band_eV": 3.87, "below_conduction_band_eV": 3.29}, {"charges": "0/-1", "above_valence_band_eV": 5.81, "below_conduction_band_eV": 1.35}, {"charges": "-1/-2", "above_valence_band_eV": 6.1, "below_conduction_band_eV": 1.06}]}, "ground_state": {"method": "r²SCAN", "program": "our DFT code", "energy_above_hull_meV_per_atom": 0, "magnetic_order": "none"}, "notes_on_the_results": {"notes": ["Charges from +2 to −4 were calculated, in a supercell of 60 atoms whose images lie 10.2 Å apart. There, at one mean-value k-point, away from Γ, VASP relaxed 21 defect structures with PBEsol, and then, with r²SCAN, the best at each charge that the defect held. A relaxation stops, often at its first step in the second functional, once it is predicted to gain under 4 meV more in the first or 8 meV in the second, and that gain is counted. One that runs out of steps may have up to 50 meV left. The size correction (after Kumagai and Oba) uses a static permittivity of 26.", "VASP then ran DD-RSH-CAM on seven of the defect's structures and on the perfect cell, with the atoms held. Those are the states that were stable in r²SCAN or might become so, and the hybrid hasn't tested any other charge. The valence-band top is the perfect cell's highest level, moved by r²SCAN's step from its k-point to the true top, and the gap of 7.2 eV is DD-RSH-CAM's by our DFT code. These values leave out spin–orbit coupling, which narrows the ground state's gap by 0.05 eV. DD-RSH-CAM's share of exact exchange falls from 100% at short range to 23% at long range, which is the inverse of the crystal's electronic permittivity, and is half way between at 0.3 Å. Where a band edge is made of d levels whose shell isn't full, DD-RSH-CAM's gap can be far too wide: by 1 to 3 eV in the monoxides from MnO to NiO (Liu et al., 2020, J. Phys.: Condens. Matter 32, 015502). In our tests it is 0.7 eV too wide in TiO₂, whose shell is empty, and in LiCoO₂, whose cobalt has no moment, it is 6.5 eV where HSE06 gives 4.2.", "The study in r²SCAN has these doubts. A charge more negative than −2 would be unusual for this defect, and isn't counted. Whether a charge more negative than −2 is stable isn't known, since that turns on an energy that this method can't give. The hybrid ran only on its structures, so a level beside a charge of −3 isn't settled here either.", "As the Fermi level rises through the gap, the defect's charge seems to go from +2 to +1, then 0, then −1, then −2, then −4. (+2/+1) lies 3.76 eV above the valence-band top and 3.39 eV below the conduction-band bottom. (+1/0) lies 3.87 eV above the valence-band top and 3.29 eV below the conduction-band bottom. (0/−1) lies 5.81 eV above the valence-band top and 1.35 eV below the conduction-band bottom. (−1/−2) lies 6.10 eV above the valence-band top and 1.06 eV below the conduction-band bottom. (−2/−4) isn't settled, and came out 6.66 eV above the valence-band top and 0.49 eV below the conduction-band bottom. It takes more than one electron at once, but there the charge −3 lies 0.06 eV higher, so near that a negative U isn't shown.", "Counting from the valence-band top, the study from r²SCAN's energies, in HSE06's gap of 5.9 eV, has (+2/+1) at 2.98 eV; (+1/0) at 3.07 eV; (0/−1) at 5.12 eV; (−1/−2) at 5.30 eV; (−2/−3) at 5.73 eV; (−3/−4) at 5.73 eV. That puts (+2/+1) 2.90 eV, (+1/0) 2.81 eV, (0/−1) 0.76 eV, (−1/−2) 0.58 eV, (−2/−3) 0.15 eV and (−3/−4) 0.15 eV below HSE06's conduction-band bottom. Not all of that study's levels are settled.", "At a charge of +2, its nearest Ta (at first 1.99 Å away) moves about 0.2 Å outwards, and its nearest In (at first 2.16 Å away) moves about 0.1 Å outwards. At a charge of +1, with one unpaired electron and 35% of the atoms' spin on one In, its nearest Ta (at first 1.99 Å away) moves about 0.15 Å outwards, and its nearest In (at first 2.16 Å away) moves about 0.1 Å inwards. At a charge of 0, its nearest Ta (at first 1.99 Å away) moves about 0.1 Å outwards, and its nearest In (at first 2.16 Å away) moves about 0.55 Å inwards. At a charge of −1, with one unpaired electron and 76% of the atoms' spin on one Ta, its nearest Ta (at first 1.99 Å away) moves about 0.05 Å inwards, and its nearest In (at first 2.16 Å away) moves about 0.65 Å inwards. At a charge of −2, with two unpaired electrons and 78% of the atoms' spin on one Ta, its nearest Ta (at first 1.99 Å away) moves about 0.25 Å inwards, and its nearest In (at first 2.16 Å away) moves about 0.75 Å inwards.", "At a charge of −3, DD-RSH-CAM leaves a force of 0.8 eV/Å, net of any in the perfect cell, on an atom of a localised state that misses being stable by 0.06 eV, so that state might gain up to some tenths of an eV by relaxing.", "At a charge of −4 the defect has more electrons than its kind usually holds. The extra electrons may be trapped on the host's atoms beside it, and no run shows whether they would be lower if trapped far away.", "The charge +1 is stable by only 0.06 eV, which is within this method's error, so it may not be stable at all. In the study in r²SCAN, the last electron at a charge of −1 and −2 is bound hardly more deeply, if at all, than one that traps itself in the perfect crystal, which gains 0.62 eV with its self-interaction avoided. So it may belong or pass to the host, and those charges may not be stable."]}, "run_times": {"this_property": ["Our DFT code, r²SCAN DFPT permittivity and Born charges with their ground state (10 atoms, 4×4×4 k-mesh, further k-points of its own for the field's response): 34 s on 4 vCPUs (AMD EPYC).", "Our DFT code, RPA@r²SCAN dielectric matrix at one q-point with its ground state (10 atoms, 4 k-points, 1,285 empty bands, 150 eV screening cutoff): 20 s on 16 vCPUs (Intel Xeon).", "Our DFT code, DD-RSH-CAM single point (10 atoms, 4×4×4 k-mesh): 20 s on 16 vCPUs (Intel Xeon).", "Our DFT code, DD-RSH-CAM's screened stand-in single point with band energies (10 atoms, 4×4×4 k-mesh, bands at 1 k-point): 26 s on 16 vCPUs (Intel Xeon).", "Our DFT code, HSE06 single point with band energies (10 atoms, 4×4×4 k-mesh, bands at 1 k-point): 33 s on 16 vCPUs (Intel Xeon).", "Our DFT code, r²SCAN single point with band energies (10 atoms, 5×5×5 k-mesh, bands at 4 k-points): 6 s on 4 vCPUs (Intel Xeon).", "Our DFT code, r²SCAN DFPT Γ-point phonons, permittivity and Born charges with their ground state (10 atoms, 4×4×4 k-mesh, further k-points of its own for the field's response): 30 s on 4 vCPUs (AMD EPYC).", "pydefect, finite-size charge corrections, 32 runs: 1 to 4 s each on 4 vCPUs, summing to 67 s.", "Its runs, timed or not, include those on the perfect crystal, and the semilocal search for the defect's structures."]}}